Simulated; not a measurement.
{"formula": "HoNiGa", "space_group": "Pnma", "property": "optical response and colour of a metal", "method": {"name": "r²SCAN", "program": "our DFT code", "known_error": "In our tests on 21 metals, its reflectance near 633 nm missed the measured one by 4 percentage points in the median, but by 19 to 28 in copper, TiN and AuAl₂, and in an earlier test by 38 in VN."}, "notes": ["The spectrum is that of independent particles, without local fields or spin–orbit coupling. The free electrons' damping isn't calculated, but taken as 0.1 eV. The transitions between bands are smeared by 0.1 eV, and their lifetimes, which would smooth peaks and dips, are left out.", "A reflectance is a flat surface's at normal incidence, and the colour is that of its mirror reflection in daylight. They and ε are means over polarisations. The film is free-standing and has that mean ε, and the sunlight is AM1.5G. The sphere is far smaller than the wavelength, and a value for a range is a mean over photon energy.", "The 4f electrons of Ho are held in the core, so every transition from or to them is missing.", "The lowest plasmon is taken as the first energy at which ε₁ rises through zero with an ε₂ under 2, or under 5 if that zero is sharp. The strongest peak of energy loss can lie far higher. Over 8 eV ε₁ often grazes zero, so the plasmon can be many eV wide, and another zero could have counted. Its energy hasn't been tested against measurement.", "The remaining notes are on the crystal's structure and ground state.", "Ho is calculated as trivalent, with its 4f electrons held in the core, so their moment and levels are left out. Its PAW file is pslibrary's, regenerated with an added f projector that was set by agreement with VASP."], "caution": "The crystal's structure or ground state is in some doubt; see the notes after the results.", "structure": {"cell": {"a": 6.794, "b": 4.254, "c": 7.221}, "sites": [["Ho", "4c", 0.0182, 0.25, 0.1966], ["Ni", "4c", 0.292, 0.25, 0.9067], ["Ga", "4c", 0.1774, 0.25, 0.579]], "relaxed_in": "r²SCAN", "starting_structure": "a measured one from the Crystallography Open Database"}, "values": {"unscreened_plasma_energy_of_free_electrons_eV": 3.6, "least_unscreened_plasma_energy_over_polarisations_eV": 2.91, "polarisation_of_plasmon_and_onset": "along b", "lowest_plasmon_eV": 14.43, "interband_onset_eV": null, "reflectance_percent": {"450 nm": 47, "550 nm": 54, "633 nm": 57, "650 nm": 57}, "permittivity_at_633_nm": {"ε1": -2.4, "ε2": 19}, "interband_ε2": {"0.5 eV": 82, "0.75 eV": 61, "1 eV": 37, "1.25 eV": 23, "1.5 eV": 20, "2 eV": 18, "3 eV": 12, "5 eV": 7.3}, "plasmonic_quality_−ε1/ε2_at_633_nm": 0.13, "colour_CIELAB": {"L*": 78, "a*": 1, "b*": 7, "C*": 7}, "sunlight_absorbed_by_an_opaque_piece_percent": 40, "daylight_through_a_10_nm_film_percent": 28, "width_of_hyperbolic_range_eV": 0.0, "absorption_of_a_small_sphere_in_water_um2_per_um3": {"400 to 700 nm": 19, "700 to 1350 nm": 5.8}, "mean_interband_ε2_from_800_to_2500_nm": 42}, "ground_state": {"method": "r²SCAN", "program": "our DFT code", "energy_above_hull_meV_per_atom": 0, "magnetic_order_without_4f_moments": "none"}, "notes_on_the_results": {"notes": ["The free electrons' plasma energy is 3.60 eV (3.7 along a, 4.1 along b and 2.9 along c). The plasmon is given for light polarised along b, where the crystal conducts best. That polarisation's ε₁ first rises through zero at 2.46 eV, but with an ε₂ of 8.2 that is too damped to count as a plasmon. The lowest zero that is sharp, or has little loss, is the plasmon at 14.43 eV.", "For light polarised along b, the ε₂ of the transitions between bands is already over 1 at 0.3 eV, the lowest energy that is looked at, so no onset is given. A clear window, in which it stays under 1 just above the plasmon, is looked for only where the plasmon lies under 5 eV.", "At 633 nm, by axis, ε is −5.6 + 18i along a, −5.5 + 13i along b and 3.7 + 26i along c. Depending on the polarisation, it reflects 59% along a, 57% along b and 56% along c, a contrast of 3 points.", "The absorption of a small sphere of it in water has no strong, clear peak between 0.5 and 5 eV, but rises to 65 μm² per μm³ by 5 eV. The sphere's plasmon needs ε₁ near −3.5 and a small ε₂.", "From 4.15 eV to 5.37 eV, ε₁ is negative for one polarisation and positive for another, and that is the widest of several such stretches. But to count as hyperbolic it has to be larger in size than ε₂ in both, and no such range is 0.05 eV wide. Within that stretch it comes nearest at 4.64 eV, where ε is −1.6 + 7.4i along a, 1.6 + 7.0i along b and −1.1 + 7.9i along c.", "The remaining notes are on the crystal's structure and ground state.", "Learned potentials relaxed some other structures of this formula and put them higher, and DFT didn't calculate them, so one may still be lower."]}, "run_times": {"this_property": ["Our DFT code, r²SCAN single point with independent-particle optics (12 atoms, 300 k-points, 102 empty bands): 32 min on 4 vCPUs (AMD EPYC)."]}}